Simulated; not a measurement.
{"formula": "Ba4InTe5", "space_group": "I4", "property": "band gap and magnetic moments under pressure", "method": {"name": "r²SCAN+rVV10, from cells of slightly less and more volume with the shape and atoms relaxed, at 0 K", "program": "dft", "known_error": "In our tests of r²SCAN on nine mostly stiff crystals without moments, the gap's dE/d ln V was on average 1.0 eV from the measured one and its dE/dP 7 meV per GPa, though a soft crystal's error per GPa can be many times that, and those tests say nothing of a magnet's slopes."}, "notes": ["The slopes leave out spin–orbit coupling, which can change them.", "The remaining notes are on the crystal's structure and ground state.", "r²SCAN+rVV10 can choose the wrong magnetic order, or give one to a crystal that really has none."], "caution": "Some of these results are doubtful; see the notes after them.", "values": {"gap_slope_with_pressure_meV_per_GPa": -26.5, "gap_slope_with_log_volume_eV": 0.81, "least_direct_gap_slope_with_log_volume_eV": 0.55, "log_moment_slope_with_log_volume": 1.25, "hydrostatic_bulk_modulus_GPa": 30.6}, "structure": {"cell": {"a": 10.897, "c": 6.958}, "sites": [["Ba", "8c", 0.0974, 0.3, 0], ["In", "2a", 0, 0, 0.4606], ["Te", "2a", 0, 0, 0.0353], ["Te", "8c", 0.0958, 0.2869, 0.5004]], "relaxed_in": "r²SCAN+rVV10", "starting_structure": "a calculated one from the Alexandria database"}, "ground_state": {"method": "r²SCAN+rVV10", "program": "dft", "energy_above_hull_meV_per_atom": 96, "band_gap_eV": 0.24, "band_gap_with_spin_orbit_eV": 0.19, "magnetic_order": "antiferromagnetic"}, "notes_on_the_results": {"notes": ["With 1% less and more volume (steps of 0.01 in ln V), and the shape and atoms relaxed, in the same magnetic order, the pressure changes by +0.31 and −0.30 GPa, which is a bulk modulus of 30.6 GPa. Each 1% of volume changes a by 0.32% and c by 0.36%.", "The r²SCAN+rVV10 gap changes by −8 meV when squeezed and by +8 meV when stretched, so dE/d ln V is 0.81 eV and dE/dP is −26.5 meV per GPa.", "The least direct gap changes by −6 meV when squeezed and by +5 meV when stretched, so its dE/d ln V is 0.55 eV and its dE/dP is −18.1 meV per GPa.", "The integral of the spin density's size, which is 0.09 μB per atom, changes by −1.31% when squeezed and by +1.20% when stretched, so d ln m/d ln V is 1.25.", "A slope of under 1 eV in the volume is within the method's error, so even its sign is unsure.", "The remaining notes are on the crystal's structure and ground state.", "The ground state's band edges weren't searched for again with spin–orbit coupling, so its gap with that may be too wide.", "In r²SCAN+rVV10, a gap as narrow as this crystal's is often half the real one, or less."]}, "run_times": {"this_property": ["r²SCAN+rVV10 relaxation in a fixed cell, 9 runs (20 atoms, 60 k-points, spin-polarised): from 1.7 min (1 step) to 5.5 min (4 steps) on 16 vCPUs (Intel Xeon), summing to 30 min.", "r²SCAN+rVV10 single point with band energies, 3 runs (20 atoms, 60 k-points, bands at 115 k-points, spin-polarised): 3.3 to 6.2 min each on 16 vCPUs (Intel Xeon), summing to 14 min.", "Together these used 12 vCPU-hours."]}}